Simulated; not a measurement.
{"formula": "SrNiCuSi", "space_group": "P-3m1", "property": "Bader charges", "method": {"name": "r²SCAN, with Bader's analysis of the density", "program": "our DFT code", "known_error": "In our tests on over 100 crystals, our DFT code's and VASP's mean charges of an element differed by 0.01 e in the median, and by about 0.3 e at most, in perchlorates, where our DFT code's match a calculation with all the electrons."}, "notes": ["Sites are numbered by element in the order of the structure's list, and are given only where an element's atoms differ by 0.05 e or more.", "A Bader charge is not an oxidation state: in a salt it's usually smaller, and in an alloy it also counts how the atoms share the space.", "Our own script averages the atoms' charges, and gives any maximum of the density on a bond between two like atoms of a non-metal or metalloid to those atoms.", "Electrons between the atoms, as in an electride, count as an atom's unless the density has a maximum there."], "structure": {"cell": {"a": 4.062, "c": 10.561}, "sites": [["Sr", "2d", "1/3", "2/3", 0.2439], ["Ni", "2d", "1/3", "2/3", 0.9656], ["Cu", "2d", "1/3", "2/3", 0.5342], ["Si", "1a", 0, 0, 0], ["Si", "1b", 0, 0, 0.5]], "relaxed_in": "r²SCAN", "starting_structure": "a calculated one from the Open Quantum Materials Database"}, "values": {"mean_charges_e": {"Sr": 1.35, "Ni": -0.59, "Cu": -0.41, "Si": -0.34}, "charges_of_unlike_sites_e": {"Si1": -0.26, "Si2": -0.42}, "mean_basin_volumes_Å3": {"Sr": 20.2, "Ni": 17.4, "Cu": 16.9, "Si": 21.0}}, "ground_state": {"method": "r²SCAN", "program": "our DFT code", "energy_above_hull_meV_per_atom": 10, "magnetic_order": "none"}, "run_times": {"this_property": ["Our DFT code, r²SCAN single point with Bader charges (8 atoms, 576 k-points): 38 s on 4 vCPUs (Intel Xeon)."]}}